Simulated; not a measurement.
{"series": "Selective deposition: a molecule's loss from a layer of each inhibitor on bare W(110), by NH₃ [ammonia]", "what_changes": "the inhibitor", "about": "These values are gathered from the members' own records, and the series may have further members that aren't given here. A pair of members is compared in the methods that have both. The methods disagree on it if two put it in opposite orders, each by more than any stated margin, and it's otherwise too close to tell if one is within that margin. Signs are counted likewise. A percentage is null where the mean size is within the margin. Agreement between methods doesn't show that they're right.", "quantities": [{"quantity": "the energy of the fastest reaction's top, from the reactants, in eV", "methods_and_checks": ["Each member is the first loss from one small, full layer, of a molecule from its better-held half (or of the nearest pairs, for a disulfide). A molecule's going back as it came is left out of the losses by heat. Which sorts were searched depends on what lies near those molecules, such as a proton of the face's, so a difference between members may be their packings' doing. A lower path, or another reaction altogether, may exist. Plane-wave PAW DFT on slabs in the DFT code. Learned potentials proposed the structures, r²SCAN+rVV10 converged them, and any other method is a single point on those. Energies have no zero-point terms. The fastest of the searched reactions is taken for each member, by transition-state theory at 250 °C and 10 Pa, so its sort can change along the series. No rate can exceed the gas's collisions with a site. A star marks what is bound to the surface, and an amorphous face is one small patch, whose sites may not be typical. A product can fall back until its by-product leaves, or until a further step uses it up, which is assumed to take a second. An H atom that splits off an arriving molecule on a metal is assumed not to return. This method's transition states missed our check against measurements: r²SCAN+rVV10 put 18 of 19, mostly of small molecules on silicon and metals, lower against the gas than experiments do, and was off by 0.38 eV on average (76% of their mean size, or 3.7 decades in a rate at 250 °C), and rev-vdW-DF2 by 0.30 eV (59%). A second check judged r²SCAN+rVV10's mean errors by pass marks that we fixed beforehand. Its measurements are mostly of small molecules, and its desorptions mostly of weakly bound ones, near 200 K. The 55 free-energy barriers to desorption from metals were 22% off, mostly too high, which passes, but is no better than guessing one value for all (rev-vdW-DF2 was 30% off, mostly too low, and misses). Without Au and Ag r²SCAN+rVV10's error is 32%, which would miss. The 31 on bare oxides and graphite were 18% off, which passes (rev-vdW-DF2 was 29% off, and misses). The 20 prefactors of desorption were 1.5 decades off, mostly too high, which only just passes, but is no better than guessing one value for all. The 16 free-energy barriers to a first reaction on metals were 26% off, mostly too low, which misses (rev-vdW-DF2 was 26% off, mostly too low, and misses). The 14 free-energy barriers to a layer's decomposition on metals were 51% off, mostly too high, which misses, and is no better than guessing one value for all (rev-vdW-DF2 was 50% off, and misses). The worst was four times too high, in a perfect layer that left its fragments no free site, and 3 more layers gave no value. The 10 chances that a precursor reacts at a collision were 4.2 decades off, too high in 8, which misses, and is no better than guessing one value for all (rev-vdW-DF2 was 4.0 decades off, too high in 8, and misses). About half of those references are our estimates from the dose that saturates a face, whereas the calculation is for its best site. The 12 chances that H₂ or CH₄ reacts at a collision with a metal were 1.6 decades off, too high in 12, which passes (rev-vdW-DF2 was 1.0 decades off, too high in 10, and passes). The 43 full layers' densities were 27% off, which misses. On metals the outcome was right for 42 of 43 molecules that react on heating, and 18 of 27 that leave whole, which misses. Another 5 of its slowest cases hadn't ended. No rate was checked for a precursor of Mo, Ru or Hf, on a native oxide, or for any precursor on a layer. These are calculated steps on ideal slabs, and no forecast of whether or where a film grows, even where the methods agree. A rule that we built on such steps called 22 of 50 published cases of selective deposition rightly (44%), where always saying “no selectivity” gets 25."], "members": [{"member": "AcOH [acetic acid]", "note": "C₂H₃O₂* + NH₃ → AcOH + NH₂*. In r²SCAN+rVV10 its products lie 0.56 eV above that top, which can matter more to its rate. Its cell is the wider one. The layer is crowded, in that its weakest molecule gains 1.5 eV less than a lone one in r²SCAN+rVV10. Any one molecule's loss can relieve that, so a fast loss may only thin the layer.", "r²SCAN+rVV10": 1.37, "rev-vdW-DF2": 1.5, "optB88-vdW": 1.48}, {"member": "Hacac [acetylacetone (enol)]", "note": "C₅H₇O₂* + NH₃ → Hacac + NH₂*. In r²SCAN+rVV10 its products lie 1.49 eV above that top, which can matter more to its rate. Its cell is the wider one. The layer is crowded, in that its weakest molecule gains 0.5 eV less than a lone one in r²SCAN+rVV10. Any one molecule's loss can relieve that, so a fast loss may only thin the layer. ", "r²SCAN+rVV10": 0.49, "rev-vdW-DF2": 0.52, "optB88-vdW": 0.55}, {"member": "SiMe₃(NMe₂) [(dimethylamino)trimethylsilane]", "note": "C₅H₁₄NSi* + NH₃ → SiMe₃(NMe₂) + NH₂*. Its cell is the wider one. The face has rearranged under the bound molecule, in that 1 of its W–N bonds parted. The binding includes that, and no barrier to it was searched for. The layer is crowded, in that its weakest molecule gains 0.3 eV less than a lone one in r²SCAN+rVV10. Any one molecule's loss can relieve that, so a fast loss may only thin the layer. ", "r²SCAN+rVV10": 0.7, "rev-vdW-DF2": 0.78, "optB88-vdW": 0.82}]}, {"quantity": "the fastest reaction's barrier from the bound molecule, in eV"}, {"quantity": "the fastest reaction's effective free-energy barrier G at 250 °C and 10 Pa, in eV, such that its rate for a site is (kT/h) exp(−G/kT)"}]}